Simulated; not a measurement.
{"formula": "LiBa2Ge3", "space_group": "Fddd", "property": "band gap", "method": {"name": "HSE06, without phonons or spin–orbit coupling, but for the values that name the coupling", "program": "dft", "known_error": "In our tests on 27 semiconductors to which it gave under 1 eV, HSE06 missed the measured gap by 0.2 eV on average."}, "notes": ["HSE06's band edges were sought on its k-mesh, at points where the ground state's bands lie at or near their edges, and where its own levels pointed to a narrower gap. So a place that symmetry doesn't fix is usually taken from those bands, and is only rough.", "The change that spin–orbit coupling makes to the gap is from HSE06 made self-consistent with it.", "Coordinates of k are in the reciprocal axes of the conventional cell."], "values": {"band_gap_eV": 0.24, "gap_type": "indirect", "valence_top_at": "near k = (0, 0, 0.33)", "conduction_bottom_at": "near k = (0.2, 0.04, 0.05)", "least_direct_gap_eV": 0.28, "least_direct_gap_at": "near k = (0.12, 0, 0.19)", "band_gap_with_spin_orbit_eV": 0.24, "gap_type_with_spin_orbit": "indirect, but nearly direct", "least_direct_gap_with_spin_orbit_eV": 0.26}, "structure": {"origin_choice": 2, "cell": {"a": 8.888, "b": 15.449, "c": 19.618}, "sites": [["Li", "16f", 0.125, 0.2928, 0.125], ["Ba", "16g", 0.125, 0.125, 0.0008], ["Ba", "16g", 0.125, 0.125, 0.5023], ["Ge", "16f", 0.125, 0.4622, 0.125], ["Ge", "32h", 0.119, 0.2938, 0.8791]], "relaxed_in": "r²SCAN", "starting_structure": "a calculated one from the Materials Project"}, "ground_state": {"method": "r²SCAN", "program": "dft", "energy_above_hull_meV_per_atom": 0, "band_gap_eV": 0.18, "magnetic_order": "none"}, "notes_on_the_results": {"notes": ["At their nearest, the two edges' k-points lie 0.17 Å⁻¹ apart."]}, "run_times": {"this_property": ["HSE06 single point with band energies, 5 runs (24 atoms, 3×3×3 k-mesh): from 45 s (bands at 7 k-points) to 59 s (bands at 10 k-points) on 32 vCPUs (AMD EPYC), summing to 4.5 min.", "HSE06 single point with band energies, 4 runs (24 atoms, 9 k-points): from 36 s (bands at 7 k-points) to 50 s (bands at 10 k-points) on 16 vCPUs (AMD EPYC), summing to 2.8 min.", "r²SCAN+SOC single point with band energies (24 atoms, 3×3×3 k-mesh, with a search for the band edges over many further k-points): 37 s on 16 vCPUs (AMD EPYC).", "HSE06+SOC single point with band energies, 3 runs (24 atoms, 9 k-points): from 2.6 min (bands at 4 k-points) to 4.1 min (bands at 6 k-points) on 32 vCPUs (AMD EPYC), summing to 10 min.", "Together these used 8.9 vCPU-hours."]}}